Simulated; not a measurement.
{"formula": "Fe3Al2Si3O12", "space_group": "Ia-3d", "property": "the elastic constants, and the bulk, shear and Young's moduli", "method": {"name": "small strains, starting from the crystal as relaxed in MS2", "program": "VASP 6.6.1", "run_in": "MS2", "as_run": ["VASP strained the relaxed crystal, in MS2."], "in_general": "The cell is strained slightly along each independent direction, its atoms are relaxed, and the elastic constants are read from the stresses, in the ground state's own method and magnetic order. The moduli are Hill's means for a dense polycrystal at 0 K. They say how a perfect crystal gives at first, and nothing of when it yields or breaks. Our DFT code, VASP or ABINIT gives the forces and stresses, and our own scripts fit the constants to them. Outside our DFT code they also relax the atoms, and they correct VASP's stress for its cutoff."}, "notes": ["VASP strained the relaxed crystal, in MS2."], "caution": "Some of these results are doubtful; see the notes after them.", "values": {"bulk_modulus_in_GPa": null, "shear_modulus_in_GPa": null, "Young's_modulus_in_GPa": null}, "structure": {"cell": {"a": 11.508}, "sites": [["Fe", "24c", 0.125, 0, 0.25], ["Al", "16a", 0, 0, 0], ["Si", "24d", 0.375, 0, 0.25], ["O", "96h", 0.0338, 0.0491, 0.6526]], "relaxed_in": "MS2", "starting_structure": "a measured one from the Crystallography Open Database"}, "notes_on_the_results": {"notes": ["Stiffness: no reliable result. A strained cell lies 0.7 meV per atom lower than it would if its stress were linear in the strain, so the stresses give no reliable elastic constants. That can happen where a strain lets an open shell's orbitals or spins settle into another state, or where the crystal is near an instability.", "A linear fit to the stresses all the same gives, in GPa, C₁₁ = 304, C₁₂ = 111, C₄₄ = 74.0 (atoms relaxed under strains of about 1%, averaged over magnetic domains). Hill's mean of those gives a bulk modulus of 175 GPa and a shear modulus of 82.3 GPa. These numbers may be far off, and don't count as results."]}, "run_times": {"this_calculation": ["The learned potential PET-OMat, finite-difference Hessian to precondition DFT's relaxation, 5 runs (80 atoms): 24 to 47 s each on 4 vCPUs (AMD EPYC), summing to 3.0 min.", "VASP, MS2 relaxation in a fixed cell for the elastic constants, 5 runs (80 atoms, 3×3×3 k-mesh, spin-polarised): from 68 min (2 steps) to 6.5 h (6 steps) on 32 vCPUs, summing to 22 h.", "Together these used 694 vCPU-hours."]}}